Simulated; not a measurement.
{"formula": "C8H8Cl2CoN4S2", "space_group": "C2/c", "property": "magnetic ground state among collinear orders", "method": {"name": "r²SCAN+rVV10", "program": "dft", "known_error": "On insulators without a U in our tests, it told rightly whether a magnet has a net moment or is an antiferromagnet in 124 of 135, missed measured ordered moments by 0.4 μB on average, and gave an order to 9 of 22 that really have none. Its competing phases and elements may have used any of our builds. Put on one zero, their energies agreed within 0.13 meV per atom in nine of ten, but about one magnetic run in fifty ended in another state."}, "notes": ["The moments are spins alone, and a site's is that within a sphere whose radius is about 0.4 of its atom's shortest bond.", "Without a U, the gap in r²SCAN+rVV10 of a compound with moments on an open d shell can be several times too narrow."], "caution": "Some of these results are doubtful; see the notes after them.", "values": {"magnetic_order": "ferromagnetic", "kind_of_order_is_decided_in_this_method": false, "net_moment_μB_per_formula_unit": 3.0, "magnetisation_T": 0.11, "site_moments_μB": {"Co": 2.43, "Cl": 0.05}, "list_of_orders": [{"order": "spins opposed in all of the Co–Co pairs at 7.20 Å and none at 7.25 Å", "energy_meV_per_magnetic_atom": -0.4}, {"order": "spins opposed in half of the Co–Co pairs at 7.20 Å and half at 7.25 Å", "energy_meV_per_magnetic_atom": -0.3}, {"order": "spins opposed in none of the Co–Co pairs at 7.20 Å and all at 7.25 Å", "energy_meV_per_magnetic_atom": -0.3}, {"order": "spins opposed in all of the Co–Co pairs at 7.20 Å and half at 7.25 Å", "energy_meV_per_magnetic_atom": -0.3}, {"order": "parallel spins", "energy_meV_per_magnetic_atom": 0}]}, "structure": {"cell": {"a": 12.446, "b": 8.075, "c": 13.728, "beta": 115.48}, "sites": [["Co", "4e", 0, 0.1344, 0.25], ["C", "8f", 0.0426, 0.2339, 0.9613], ["C", "8f", 0.0556, 0.3327, 0.5908], ["C", "8f", 0.0648, 0.1816, 0.0647], ["C", "8f", 0.095, 0.334, 0.4355], ["N", "8f", -0.0027, 0.2273, 0.1136], ["N", "8f", 0.1196, 0.3817, 0.5387], ["H", "8f", 0.0861, 0.3758, 0.6732], ["H", "8f", 0.0971, 0.1944, 0.9219], ["H", "8f", 0.1377, 0.0984, 0.11], ["H", "8f", 0.1962, 0.4496, 0.5814], ["S", "8f", 0.1716, 0.3998, 0.3685], ["Cl", "8f", 0.156, 0.0522, 0.7927]], "relaxed_in": "r²SCAN+rVV10", "starting_structure": "a measured one from the Crystallography Open Database"}, "ground_state": {"method": "r²SCAN+rVV10", "program": "dft", "energy_above_hull_meV_per_atom": 255}, "notes_on_the_results": {"notes": ["By their coarse meshes of k-points, the list's energies can be several meV off.", "The magnetic order is undecided, since the lowest states are too close to rank with confidence. One of them has opposed spins and no net moment, and the values are for another. The spins lie 7.2 Å or more apart and hardly couple, so they would be paramagnetic at all but the lowest temperatures.", "No state is clearly lower than this one, of those found from 11 collinear starts. The list's distances and energies, per Co, are from rougher runs with fewer k-points, on the structure relaxed from parallel spins. With the full k-points, and relaxed only where that promised a gain, the best other state lies 0.4 meV per Co lower. That is so slight that parallel spins are shown by convention. The gap depends on the order: in r²SCAN+rVV10 and on the same k-points, another state, with opposed spins and no net moment, has a gap that is 0.12 eV wider. The list leaves out further states, from −0.3 up."]}}